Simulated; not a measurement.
{"formula": "La3Mg2Pt3In", "space_group": "Amm2", "property": "optical response and colour of a metal", "method": {"name": "r²SCAN", "program": "dft", "known_error": "In our tests on 21 metals, its reflectance near 633 nm missed the measured one by 4 percentage points in the median, but by 19 to 28 in copper, TiN and AuAl₂, and in an earlier test by 38 in VN."}, "notes": ["The spectrum is that of independent particles, without local fields or spin–orbit coupling. The free electrons' damping isn't calculated, but taken as 0.1 eV. The transitions between bands are smeared by 0.1 eV, and their lifetimes, which would smooth peaks and dips, are left out.", "A reflectance is a flat surface's at normal incidence, and the colour is that of its mirror reflection in daylight. They and ε are means over polarisations. The film is free-standing and has that mean ε, and the sunlight is AM1.5G. The sphere is far smaller than the wavelength, and a value for a range is a mean over photon energy. The dip is the lowest clear local minimum from 390 to 750 nm, and its place is only rough.", "r²SCAN misplaces the f levels of La, so the transitions from or to them are unreliable.", "The lowest plasmon is taken as the first energy at which ε₁ rises through zero with an ε₂ under 2, or under 5 if that zero is sharp. The strongest peak of energy loss can lie far higher. Over 8 eV ε₁ often grazes zero, so the plasmon can be many eV wide, and another zero could have counted. Its energy hasn't been tested against measurement."], "structure": {"cell": {"a": 4.179, "b": 13.321, "c": 7.673}, "sites": [["La", "2a", 0, 0, 0], ["La", "4d", 0, 0.2061, 0.3706], ["Mg", "4e", 0.5, 0.1175, 0.6984], ["Pt", "2a", 0, 0, 0.5939], ["Pt", "4e", 0.5, 0.169, 0.0776], ["In", "2b", 0.5, 0, 0.345]], "relaxed_in": "r²SCAN", "starting_structure": "a guess, made by putting other elements into another crystal's structure, and relaxing or resizing it with learned potentials"}, "values": {"unscreened_plasma_energy_of_free_electrons_eV": 3.24, "least_unscreened_plasma_energy_over_polarisations_eV": 2.41, "polarisation_of_plasmon_and_onset": "along a", "lowest_plasmon_eV": 11.96, "interband_onset_eV": null, "reflectance_percent": {"450 nm": 41, "550 nm": 53, "633 nm": 58, "650 nm": 57}, "permittivity_at_633_nm": {"ε1": -4.7, "ε2": 19}, "dip_in_reflectance": {"wavelength_nm": 420, "reflectance_percent": 36}, "interband_ε2": {"0.5 eV": 80, "0.75 eV": 50, "1 eV": 36, "1.25 eV": 23, "1.5 eV": 17, "2 eV": 18, "3 eV": 8.9, "5 eV": 7.9}, "plasmonic_quality_−ε1/ε2_at_633_nm": 0.25, "colour_CIELAB": {"L*": 78, "a*": -1, "b*": 13, "C*": 13}, "sunlight_absorbed_by_an_opaque_piece_percent": 42, "daylight_through_a_10_nm_film_percent": 31, "width_of_hyperbolic_range_eV": 0.0, "absorption_of_a_small_sphere_in_water_um2_per_um3": {"400 to 700 nm": 22, "700 to 1350 nm": 6.6}, "mean_interband_ε2_from_800_to_2500_nm": 38}, "ground_state": {"method": "r²SCAN", "program": "dft", "energy_above_hull_meV_per_atom": 0, "magnetic_order": "none"}, "notes_on_the_results": {"notes": ["The free electrons' plasma energy is 3.24 eV (4.1 along a, 2.9 along b and 2.4 along c). The plasmon is given for light polarised along a, where the crystal conducts best. That polarisation's ε₁ first rises through zero at 2.49 eV, but with an ε₂ of 8.9 that is too damped to count as a plasmon. The lowest zero that is sharp, or has little loss, is the plasmon at 11.96 eV.", "Up to 8 eV, the mean ε₂ of the transitions between bands has a local peak of 11 at 3.4 eV. For light polarised along a, the ε₂ of the transitions between bands is already over 1 at 0.3 eV, the lowest energy that is looked at, so no onset is given. A clear window, in which it stays under 1 just above the plasmon, is looked for only where the plasmon lies under 5 eV.", "At 633 nm, depending on the polarisation, it reflects 57% along a, 59% along b and 59% along c, a contrast of 2 points.", "Between 0.5 and 5 eV, a small sphere of it in water absorbs with its most prominent peak at 2.74 eV, where its cross-section for each volume is 31 μm² per μm³ and ε is −1.6 + 7.5i for the polarisation that absorbs most. By 5 eV that cross-section has risen further, to 66. The sphere's plasmon needs ε₁ near −3.5 and a small ε₂.", "From 3.34 eV to 3.76 eV, ε₁ is negative for one polarisation and positive for another, and that is the widest of several such stretches. But to count as hyperbolic it has to be larger in size than ε₂ in both, and no such range is 0.05 eV wide. Within that stretch it comes nearest at 3.65 eV, where ε is 1.2 + 13i along a, 0.18 + 10i along b and −1.2 + 11i along c."]}, "run_times": {"this_property": ["r²SCAN single point with independent-particle optics (9 atoms, 288 k-points, 72-point k-mesh for the optics, 173 bands, k·p interpolation between the k-points): 3.2 min on 4 vCPUs (AMD EPYC)."]}}